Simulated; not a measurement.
{"material": "LiSn", "space_group": "P2/m (10)", "method": "Plane-wave PAW DFT in our DFT code, on a perfect, fully ordered crystal, which may really be disordered, or stable only at another pressure or temperature. The main method, r²SCAN, relaxed it at 0 K within its space group, and searched its primitive cell for a lower electronic or magnetic state. Its Fermi surface is in r²SCAN, PBEsol, LAK (the meta-GGA of Lebeda, Aschebrock and Kümmel), HSE06 and r²SCAN with spin–orbit coupling, all from that structure and any moments, with no further search. Spin–orbit coupling is left out unless it's named. The interpolated bands were cut into sheets at a row of energies, for a thermal mean at 295 K, and Chambers's formula was summed over the electrons' semiclassical orbits on them, without magnetic breakdown. Except in any section on phonons, the scattering isn't calculated. Every state is assumed to have either the same mean free path λ or the same relaxation time, whose size then cancels from the weak-field Hall coefficient. In r²SCAN, PBEsol, LAK, HSE06 and r²SCAN with spin–orbit coupling the sheets are the program's coarser ones, since the run with the usual ones failed. The Hall tensors for assumed scattering in r²SCAN, PBEsol, LAK, HSE06 and r²SCAN with spin–orbit coupling, at 295 K, and any bands' parts of them, come instead from further runs, in which our own code summed the weak-field limit of Chambers's formula over the sheets' triangles, with no orbits. Those sheets were cut at the usual accuracy, though in r²SCAN, PBEsol, LAK, HSE06 and r²SCAN with spin–orbit coupling without the program's optional refinement.", "definitions": "The Hall tensor R is that of E = (R B) × J, and is negative for electrons. Its mean is a third of its trace. The Hall density is 1/|eR|, from that mean, and counts the carriers only for a single round pocket. ρλ is the resistivity times an equal path, and its mean is that of the mean conductivity. The Hall mobility is the size of the mean R over the mean resistivity, so in an anisotropic metal it mixes directions. It's left out where the anisotropy is extreme, or puts it above the mobility for every choice of axes. The ballistic conductance is per area of the named plane. x lies along a, y in the plane of a and b, and z at right angles to both.", "tests": "Our tests, as shares of a Hall tensor's largest component (or of 0.5e-10 m³/C, if that is more), for assumed scattering: in the main method, finer meshes and sheets moved about 4,000 metals' tensors at 0 K by a median 0.3%, about one in 100 by over 10%, and the worst by 56%. Our own sum over the triangles stands in for the orbits where the usual sheets failed, where ρλ differs over tenfold between directions, or where the tensors at 0 and 295 K lie very far apart. In PBEsol, VASP with BoltzTraP2 repeated 131 cells of up to 8 atoms within a median 2.5% for equal paths and 5% for equal times, though a tenth were over about 20% off, and the worst 73%. The finer settings moved the mean transverse magnetoresistance at 100 T nm by a median 0.3% of itself and up to 20%, where it's over 0.001%. HSE06's k-mesh is twice as coarse as the others', and neither it nor the phonons' meshes were tested.", "lab_check": "Our Hall coefficients missed their lab check, which was fixed beforehand for equal paths. In 15 nonmagnetic compounds at room temperature, two of them silicides and none an aluminide, the main method's differed from the measured ones by a median 59%, with one sign wrong, and 5 of 14 elements' signs were wrong too. For equal times the compounds' differed by 57%, with no sign wrong. With the phonons' own scattering they differed by 39%, with no sign wrong, in the 14 that gave a value. Most of the measurements are of films or were read off figures, and three doubtful ones were left out. Other studies of three of our worst misses, which we looked for only afterwards, differ from those used by up to tenfold and lie nearer to ours, so these figures may overstate our errors up to twofold.", "series": ["The Li–Sn system: Hall coefficients"], "doubts": ["Some of these results are doubtful; see the notes after them."], "with_the_phonons'_scattering": "Its phonons weren't calculated, so its stability is unchecked too.", "Hall_coefficient_at_295_K_for_assumed_scattering_1e-10_m3_C": {"r²SCAN": {"equal_mean_free_paths": {"xx": 0.983, "xz": 0.733, "yy": 3.09, "zx": 0.953, "zz": -0.916, "mean": 1.05}, "equal_relaxation_times": {"xx": 0.85, "xz": 0.463, "yy": 1.91, "zx": 0.384, "zz": -0.833, "mean": 0.643}}, "PBEsol": {"equal_mean_free_paths": {"xx": 0.763, "xz": 0.572, "yy": 2.72, "zx": 0.75, "zz": -0.905, "mean": 0.86}, "equal_relaxation_times": {"xx": 0.736, "xz": 0.332, "yy": 1.78, "zx": 0.262, "zz": -0.64, "mean": 0.626}}, "LAK": {"equal_mean_free_paths": {"xx": 1.11, "xz": 0.811, "yy": 3.48, "zx": 1.14, "zz": -0.605, "mean": 1.33}, "equal_relaxation_times": {"xx": 0.979, "xz": 0.472, "yy": 2.12, "zx": 0.44, "zz": -0.671, "mean": 0.81}}, "HSE06": {"equal_mean_free_paths": {"xx": 1.01, "xz": 0.754, "yy": 3.23, "zx": 0.966, "zz": -0.981, "mean": 1.09}, "equal_relaxation_times": {"xx": 0.811, "xz": 0.463, "yy": 2.0, "zx": 0.378, "zz": -0.867, "mean": 0.648}}, "r²SCAN with spin–orbit coupling": {"equal_mean_free_paths": {"xx": 0.895, "xz": 0.865, "yy": 2.82, "zx": 1.17, "zz": -1.09, "mean": 0.877}, "equal_relaxation_times": {"xx": 0.815, "xz": 0.485, "yy": 1.98, "zx": 0.409, "zz": -0.873, "mean": 0.639}}}, "its_mean_for_equal_paths": {"sign": "All 5 methods with a value have it positive, though they share that assumption.", "range_across_methods_1e-10_m3_C": 0.47, "as_percent_of_their_mean_size": 45.0}, "from_that_mean": {"r²SCAN": {"sign": "as of holes", "Hall_density_1e22_per_cm3": 5.94, "Hall_density_per_atom": 1.22, "Hall_mobility_for_each_nm_of_path_cm2_V_s": 0.771}, "PBEsol": {"sign": "as of holes", "Hall_density_1e22_per_cm3": 7.25, "Hall_density_per_atom": 1.49, "Hall_mobility_for_each_nm_of_path_cm2_V_s": 0.671}, "LAK": {"sign": "as of holes", "Hall_density_1e22_per_cm3": 4.7, "Hall_density_per_atom": 0.968, "Hall_mobility_for_each_nm_of_path_cm2_V_s": 0.967}, "HSE06": {"sign": "as of holes", "Hall_density_1e22_per_cm3": 5.74, "Hall_density_per_atom": 1.18, "Hall_mobility_for_each_nm_of_path_cm2_V_s": 0.806}, "r²SCAN with spin–orbit coupling": {"sign": "as of holes", "Hall_density_1e22_per_cm3": 7.12, "Hall_density_per_atom": 1.47, "Hall_mobility_for_each_nm_of_path_cm2_V_s": 0.624}}, "by_band_in_r²SCAN_for_equal_paths": {"about": "The bands near the Fermi level, upwards in energy, but for those with next to no part. Two that a screw axis sticks together on a face of the zone count as one.", "bands": [{"percent_of_the_conductivity": 0.0, "part_of_the_mean_Hall_coefficient_1e-10_m3_C": 0.008}, {"percent_of_the_conductivity": 29.0, "part_of_the_mean_Hall_coefficient_1e-10_m3_C": 2.88}, {"percent_of_the_conductivity": 27.1, "part_of_the_mean_Hall_coefficient_1e-10_m3_C": 1.3}, {"percent_of_the_conductivity": 43.0, "part_of_the_mean_Hall_coefficient_1e-10_m3_C": -2.67}, {"percent_of_the_conductivity": 0.9, "part_of_the_mean_Hall_coefficient_1e-10_m3_C": -0.471}]}, "magnetoresistance": {"about": "The rise of the resistivity in a field, in % and to no finer than 0.001, for equal paths. It depends only on the field times the path. A mean is over fields and currents along x, y and z. These values have no lab check.", "transverse_mean": {"r²SCAN": {"100 T nm": 3.0, "1000 T nm": 55.0}, "PBEsol": {"100 T nm": 3.3, "1000 T nm": 59.0}, "LAK": {"100 T nm": 2.9, "1000 T nm": 55.0}, "HSE06": {"100 T nm": 3.1, "1000 T nm": 56.0}, "r²SCAN with spin–orbit coupling": {"100 T nm": 2.7, "1000 T nm": 53.0}}, "longitudinal_mean": {"r²SCAN": {"100 T nm": 1.5, "1000 T nm": 29.0}, "PBEsol": {"100 T nm": 1.6, "1000 T nm": 31.0}, "LAK": {"100 T nm": 1.5, "1000 T nm": 29.0}, "HSE06": {"100 T nm": 1.5, "1000 T nm": 29.0}, "r²SCAN with spin–orbit coupling": {"100 T nm": 1.3, "1000 T nm": 28.0}}, "in_r²SCAN_at_100_T_nm": {"field along x": {"current along x": 2.2, "current along y": 4.0, "current along z": 3.2}, "field along y": {"current along x": 1.6, "current along y": 0.8, "current along z": 1.6}, "field along z": {"current along x": 3.7, "current along y": 3.8, "current along z": 1.5}}}, "Fermi_surface": {"r²SCAN": {"rho_lambda_1e-16_ohm_m2": {"xx": 24.5, "xz": 2.67, "yy": 9.8, "zx": 2.67, "zz": 13.4, "mean": 13.6}, "mean_speed_1e5_m_s": 12.0, "ballistic_conductance_1e15_S_m2": {"(001)": 0.533, "(100)": 0.36, "(010)": 0.641, "(110)": 0.583, "(101)": 0.409, "(011)": 0.651, "(111)": 0.583}}, "PBEsol": {"rho_lambda_1e-16_ohm_m2": {"xx": 23.5, "xz": 2.35, "yy": 9.08, "zx": 2.35, "zz": 12.6, "mean": 12.8}, "mean_speed_1e5_m_s": 11.7, "ballistic_conductance_1e15_S_m2": {"(001)": 0.566, "(100)": 0.381, "(010)": 0.692, "(110)": 0.625, "(101)": 0.436, "(011)": 0.697, "(111)": 0.624}}, "LAK": {"rho_lambda_1e-16_ohm_m2": {"xx": 24.1, "xz": 2.45, "yy": 10.0, "zx": 2.45, "zz": 13.3, "mean": 13.7}, "mean_speed_1e5_m_s": 12.1, "ballistic_conductance_1e15_S_m2": {"(001)": 0.535, "(100)": 0.364, "(010)": 0.629, "(110)": 0.575, "(101)": 0.413, "(011)": 0.641, "(111)": 0.577}}, "HSE06": {"rho_lambda_1e-16_ohm_m2": {"xx": 24.7, "xz": 2.81, "yy": 9.58, "zx": 2.81, "zz": 13.4, "mean": 13.5}, "mean_speed_1e5_m_s": 13.0, "ballistic_conductance_1e15_S_m2": {"(001)": 0.537, "(100)": 0.359, "(010)": 0.655, "(110)": 0.592, "(101)": 0.41, "(011)": 0.662, "(111)": 0.59}}, "r²SCAN with spin–orbit coupling": {"rho_lambda_1e-16_ohm_m2": {"xx": 25.0, "xz": 2.77, "yy": 10.2, "zx": 2.77, "zz": 13.8, "mean": 14.1}, "mean_speed_1e5_m_s": 11.7, "ballistic_conductance_1e15_S_m2": {"(001)": 0.519, "(100)": 0.351, "(010)": 0.618, "(110)": 0.564, "(101)": 0.396, "(011)": 0.629, "(111)": 0.564}}}, "at_0_K": {"Hall_coefficient_1e-10_m3_C": {"r²SCAN": {"equal_mean_free_paths": {"xx": 1.11, "xz": 0.73, "yy": 3.25, "zx": 0.945, "zz": -0.851, "mean": 1.17}, "equal_relaxation_times": {"xx": 0.873, "xz": 0.472, "yy": 1.91, "zx": 0.392, "zz": -0.842, "mean": 0.647}}}, "largest_change_of_a_component_with_finer_meshes_and_sheets_in_r²SCAN": {"equal_mean_free_paths": {"1e-10_m3_C": 0.005, "percent_of_the_largest_component": 0.1}, "equal_relaxation_times": {"1e-10_m3_C": 0.008, "percent_of_the_largest_component": 0.4}}}, "copper_calculated_likewise": {"Hall_coefficient_at_295_K_1e-10_m3_C": {"with_the_phonons'_scattering": {"r²SCAN": -0.399, "PBEsol": -0.389, "RPBE": -0.477}, "equal_mean_free_paths": {"r²SCAN": -0.357, "PBEsol": -0.358, "LAK": -0.35, "HSE06": -0.375}, "equal_relaxation_times": {"r²SCAN": -0.452, "PBEsol": -0.453, "LAK": -0.444, "HSE06": -0.472}}, "transverse_magnetoresistance_at_100_T_nm_percent": {"r²SCAN": 0.027, "PBEsol": 0.027, "LAK": 0.027, "HSE06": 0.028}}, "structure_in_r²SCAN": {"conventional_cell": {"lengths_A": [5.1898, 3.1768, 7.7552], "angles_deg": [90.0, 104.95, 90.0]}, "primitive_vectors_A": [[5.1898, 0.0, 0.0], [0.0, 3.1768, 0.0], [-2.0009, 0.0, 7.4926]], "fractional_sites": [["Li", 0.0, 0.0, 0.0], ["Li", 0.2245, 0.0, 0.6729], ["Li", 0.7755, 0.0, 0.3271], ["Sn", 0.5, 0.5, 0.0], ["Sn", 0.2669, 0.5, 0.3401], ["Sn", 0.7331, 0.5, 0.6599]]}, "notes_on_the_results": {"doubts": ["In r²SCAN its bands' parts of the mean Hall coefficient for equal paths nearly cancel, so unequal scattering could change even its sign.", "In r²SCAN its ρλ differs 2.6-fold between directions, so a polycrystal's Hall coefficient can lie far from this mean."]}, "run_times": ["r²SCAN relaxation of the crystal, with a search for lower electronic states, in our DFT code (6 atoms): 120 s on 32 vCPUs (Intel Xeon).", "r²SCAN Fermi sheets at 295 K, with their orbits in a magnetic field, in our DFT code, in which at least one calculation stopped for want of memory: 90 s on 16 vCPUs (Intel Xeon).", "r²SCAN Fermi sheets at 295 K, with their orbits in a magnetic field, in our DFT code (6 atoms): 65 s on 16 vCPUs (AMD EPYC).", "r²SCAN Fermi sheets at 0 K, with their orbits in a magnetic field, in our DFT code, 2 runs (6 atoms): 52 to 67 s each on 16 vCPUs (AMD EPYC, Intel Xeon).", "PBEsol Fermi sheets at 295 K, with their orbits in a magnetic field, in our DFT code, in which at least one calculation stopped for want of memory: 51 s on 16 vCPUs (AMD EPYC).", "PBEsol Fermi sheets at 295 K, with their orbits in a magnetic field, in our DFT code (6 atoms): 54 s on 16 vCPUs (Intel Xeon).", "LAK Fermi sheets at 295 K, with their orbits in a magnetic field, in our DFT code, in which at least one calculation stopped for want of memory: 182 s on 16 vCPUs (Intel Xeon).", "LAK Fermi sheets at 295 K, with their orbits in a magnetic field, in our DFT code (6 atoms): 52 s on 16 vCPUs (Intel Xeon).", "HSE06 Fermi sheets at 295 K, with their orbits in a magnetic field, in our DFT code, in which at least one calculation stopped for want of memory: 239 s on 16 vCPUs (Intel Xeon).", "HSE06 Fermi sheets at 295 K, with their orbits in a magnetic field, in our DFT code (6 atoms): 40 s on 16 vCPUs (Intel Xeon).", "r²SCAN with spin–orbit coupling Fermi sheets at 295 K, with their orbits in a magnetic field, in our DFT code, in which at least one calculation stopped for want of memory: 109 s on 16 vCPUs (Intel Xeon).", "r²SCAN with spin–orbit coupling Fermi sheets at 295 K, with their orbits in a magnetic field, in our DFT code (6 atoms): 95 s on 16 vCPUs (Intel Xeon).", "r²SCAN Fermi sheets at 295 K, for the sum over their triangles, in our DFT code (6 atoms): 33 s on 16 vCPUs (Intel Xeon).", "PBEsol Fermi sheets at 295 K, for the sum over their triangles, in our DFT code (6 atoms): 35 s on 16 vCPUs (AMD EPYC).", "LAK Fermi sheets at 295 K, for the sum over their triangles, in our DFT code (6 atoms): 71 s on 16 vCPUs (Intel Xeon).", "HSE06 Fermi sheets at 295 K, for the sum over their triangles, in our DFT code (6 atoms): 34 s on 16 vCPUs (AMD EPYC).", "r²SCAN with spin–orbit coupling Fermi sheets at 295 K, for the sum over their triangles, in our DFT code (6 atoms): 85 s on 16 vCPUs (Intel Xeon)."]}